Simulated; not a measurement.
{"formula": "NaSmTe2", "space_group": "R-3m", "property": "Seebeck coefficient against doping and temperature", "of": {"carriers": "electrons"}, "method": {"name": "Boltzmann equation at a constant relaxation time, on r²SCAN's bands with spin–orbit coupling and without rVV10", "program": "VASP 6.6.1 and BoltzTraP2 26.3.1", "known_error": "In our only tests with gaps over 1 eV in r²SCAN, on three oxides and TiCoSb, whose gaps reach 2.2 eV, it fell short of all 14 measured coefficients, typically by a third."}, "notes": ["The bands are VASP's, with its own PAW files, since our DFT code can't give spin–orbit coupling with the PAW files that we made to hold 4f in the core. So their gap without the coupling can differ from the ground state's.", "BoltzTraP2 interpolated the bands from 302 k-points that symmetry leaves distinct, and misses further points near the edges by about 1 meV.", "Each mass is that of one parabolic band with as many electrons and the same conductivity or Seebeck coefficient. Those are of the electrons alone, and count the undoped crystal's own among them.", "The values without an axis are for grains of all orientations side by side.", "While one sign of carrier conducts, the coefficient depends on how the relaxation time changes with energy, and not on its length. The second set of values has scattering in proportion to the density of states, which in doped crystals missed measurements by more, nearly always falling short, and sometimes had the wrong sign.", "The highest power factor is sought among the dopings of 10¹⁷ to 10²¹ per cm³ that give the coefficient the carriers' own sign, and leave the Fermi level within 0.5 eV of the gap.", "Doping only moves the Fermi level in the static crystal's bands, which is crude at 10²¹ per cm³. Phonon drag and polarons are left out, and whether the crystal can be so doped or so heated isn't calculated.", "The remaining notes are on the crystal's structure and ground state.", "Sm is calculated as trivalent, with its 4f electrons held in the core, so their moment and levels are left out. Its PAW file is pslibrary's, regenerated with an added f projector that was set by agreement with VASP.", "Sm's empty 4f level may really lie below the conduction band, and narrow the gap.", "The gap in r²SCAN+rVV10 is typically 20 to 30% too narrow, by our tests.", "With spin–orbit coupling a gap in r²SCAN+rVV10 is usually too narrow, so it needn't be nearer the real one than the gap without.", "The ground state's values with spin–orbit coupling are our DFT code's without it, plus the changes that VASP finds in r²SCAN, since our DFT code can't add it with our PAW files that hold 4f electrons in the core."], "caution": "Some of these results are doubtful; see the notes after them.", "values": {"net_doping_per_cm3": [1e+18, 1e+19, 1e+20, 1e+21], "seebeck_coefficient_microvolt_per_K": {"300 K": [-515, -318, -140, -38], "600 K": [-607, -410, -219, -76], "900 K": [-650, -466, -272, -109]}, "seebeck_coefficient_with_scattering_by_density_of_states_microvolt_per_K": {"300 K": [-462, -268, -100, -15], "600 K": [-553, -356, -169, -34], "900 K": [-580, -407, -214, -58]}, "seebeck_coefficient_by_axis_microvolt_per_K": {"a": {"300 K": [-516, -319, -141, -40], "600 K": [-610, -412, -222, -80], "900 K": [-653, -470, -276, -116]}, "c": {"300 K": [-512, -316, -137, -32], "600 K": [-600, -402, -211, -60], "900 K": [-638, -451, -256, -84]}}, "conductivity_over_relaxation_time_1e18_per_ohm_m_s": {"300 K": [0.063, 0.63, 6.1, 51], "600 K": [0.059, 0.59, 5.8, 50], "900 K": [0.057, 0.55, 5.5, 48]}, "conductivity_over_relaxation_time_by_axis_1e18_per_ohm_m_s": {"a": {"300 K": [0.071, 0.71, 6.9, 60], "600 K": [0.067, 0.67, 6.6, 59], "900 K": [0.065, 0.64, 6.3, 57]}, "c": {"300 K": [0.048, 0.48, 4.6, 33], "600 K": [0.043, 0.43, 4.2, 31], "900 K": [0.039, 0.38, 3.7, 29]}}, "undoped_seebeck_coefficient_microvolt_per_K": {"600 K": -145, "900 K": -136}, "undoped_seebeck_coefficient_with_scattering_by_density_of_states_microvolt_per_K": {"600 K": 303, "900 K": 115}, "undoped_seebeck_coefficient_by_axis_microvolt_per_K": {"a": {"600 K": -84, "900 K": -113}, "c": {"600 K": -386, "900 K": -222}}, "undoped_conductivity_over_relaxation_time_1e18_per_ohm_m_s": {"600 K": 0.00015, "900 K": 0.01}, "undoped_conductivity_over_relaxation_time_by_axis_1e18_per_ohm_m_s": {"a": {"600 K": 0.00017, "900 K": 0.012}, "c": {"600 K": 8.8e-05, "900 K": 0.0063}}, "undoped_carriers_of_each_sign_per_cm3": {"600 K": 1400000000000000.0, "900 K": 1e+17}, "fermi_level_above_the_conduction_band_bottom_eV": {"300 K": [-0.09, -0.03, 0.05, 0.27], "600 K": [-0.24, -0.12, 0.02, 0.26], "900 K": [-0.41, -0.23, -0.04, 0.24]}, "conductivity_mass_in_electron_masses": {"300 K": [0.44, 0.45, 0.46, 0.55], "600 K": [0.47, 0.48, 0.48, 0.57], "900 K": [0.51, 0.51, 0.52, 0.59]}, "seebeck_mass_in_electron_masses": {"300 K": [1.2, 1.2, 1.2, 1.3], "600 K": [1.2, 1.2, 1.2, 1.3], "900 K": [1.2, 1.2, 1.3, 1.3]}, "highest_power_factor_over_relaxation_time_1e10_W_per_m_K2_s": {"300 K": 12, "600 K": 33, "900 K": 59}, "doping_at_that_power_factor_per_cm3": {"300 K": 1e+20, "600 K": 3e+20, "900 K": 6e+20}, "seebeck_coefficient_at_that_power_factor_microvolt_per_K": {"300 K": -135, "600 K": -134, "900 K": -136}, "gap_of_these_bands_eV": 1.11}, "structure": {"cell": {"a": 4.469, "c": 22.27}, "sites": [["Na", "3a", 0, 0, 0], ["Sm", "3b", 0, 0, 0.5], ["Te", "6c", 0, 0, 0.2467]], "relaxed_in": "r²SCAN+rVV10", "starting_structure": "a calculated one from the Materials Project"}, "ground_state": {"method": "r²SCAN+rVV10", "program": "our DFT code", "energy_above_hull_meV_per_atom": 0, "magnetic_order_without_4f_moments": "none"}, "notes_on_the_results": {"notes": ["The undoped crystal's own electrons and holes change the coefficient by 10 μV/K or more up to 10¹⁸ per cm³ at 900 K, and the second set's often at heavier doping and lower temperature too. Those values hang on the gap, and on giving electrons and holes the same relaxation time. r²SCAN usually makes a gap too narrow. In our DFT code and without spin–orbit coupling, HSE06 gives these bands a gap of 1.72 eV.", "The bands have a gap of 1.11 eV, against a gap of 1.41 eV without spin–orbit coupling. The 4f electrons of Sm are held in the core. That leaves out their moments, which would scatter the carriers, and their levels, which may lie in the gap and trap them.", "Within 0.3 eV of their bottom, the conduction bands have minima at the zone-boundary point k = (0, 0.5, 1) (3 valleys). Here k is in the reciprocal axes of the conventional cell. Valleys with a barrier of under 15 meV between them count as one.", "The undoped values hang on the gap, and the coefficient above all on the assumption that electrons and holes have the same relaxation time. At 600 and 900 K the two sets disagree even in its sign, so the bands alone don't settle it. At 600 K they hold only for a perfect crystal, since a real one's defects can outnumber so few carriers. At 600 K the coefficient can be tens of μV/K off, since the sums count no state over 18 kT from the Fermi level. At 300 K the gap is too wide for the sums to give them.", "The remaining notes are on the crystal's structure and ground state.", "The ground state's band edges weren't searched for again with spin–orbit coupling, so its gap with that may be too wide."]}, "run_times": {"this_property": ["VASP, r²SCAN single point, 2 runs (4 atoms): 25 s (32 k-points, light settings) and 61 s (196 k-points) on 4 vCPUs (AMD EPYC).", "VASP, r²SCAN single point with band energies (4 atoms, 75 k-points, bands at 78 k-points): 2.1 min on 4 vCPUs (AMD EPYC).", "VASP, r²SCAN+SOC single point with band energies, 3 runs (4 atoms, 75 k-points): from 4.6 min (bands at 42 k-points) to 8.1 min (bands at 158 k-points) on 16 vCPUs (AMD EPYC), summing to 21 min.", "BoltzTraP2, band interpolation and Boltzmann transport (4 atoms, 5 bands, 302 irreducible k-points): 4 s on 4 vCPUs (Intel Xeon).", "BoltzTraP2, band interpolation and search for valleys (4 atoms, 5 bands, 302 irreducible k-points): 3 s on 4 vCPUs (Intel Xeon).", "Together these used 5.7 vCPU-hours."]}}